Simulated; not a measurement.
{"formula": "Li2Ga", "space_group": "Cmcm", "property": "electric field gradients and quadrupole couplings", "method": {"name": "r²SCAN", "program": "dft", "known_error": "In our tests on 74 crystals, 83 quadrupole couplings of various elements lay typically 10% from the measured ones, and within 25% four times in five, though small ones can be far off."}, "notes": ["The gradients are for atoms at rest. Vzz is the tensor's principal value of largest size. A coupling is the size of eQVzz/h, for the isotope's tabulated quadrupole moment Q (Stone, IAEA, INDC(NDS)-0833, 2021). A site's number counts its element's sites in the structure's order."], "caution": "Some of these results are doubtful; see the notes after them.", "values": {"sites": {"Li1": {"Vzz_1e21_V_per_m2": -0.04, "asymmetry": 0.73, "isotope": "7Li", "quadrupole_coupling_size_MHz": 0.039, "highest_NQR_line_MHz": 0.021}, "Li2": {"Vzz_1e21_V_per_m2": 0.01}, "Ga": {"Vzz_1e21_V_per_m2": 3.37, "asymmetry": 0.73, "Vzz_axis": "along a", "isotope": "69Ga", "quadrupole_coupling_size_MHz": 13.9, "highest_NQR_line_MHz": 7.57}}}, "structure": {"cell": {"a": 4.505, "b": 9.421, "c": 4.315}, "sites": [["Li", "4c", 0, 0.0872, 0.25], ["Li", "4c", 0, 0.7396, 0.25], ["Ga", "4c", 0, 0.4242, 0.25]], "relaxed_in": "r²SCAN", "starting_structure": "a measured one from the Crystallography Open Database"}, "ground_state": {"method": "r²SCAN", "program": "dft", "energy_above_hull_meV_per_atom": 0, "magnetic_order": "none"}, "notes_on_the_results": {"notes": ["At Ga, a coarser mesh of k-points changes the gradient by 8%.", "By Löwdin's projections, Ga's p orbital along the axis of Vzz holds 1.02 electrons, and the two across it 0.96 each on average. These counts move charge from anions to cations, so they compare only between sites with like neighbours, and to about 0.03 electron. In our tests an imbalance of under 0.2 electron followed the gradient poorly.", "At Li1 and Li2, a coarser mesh of k-points may change the gradient by up to a quarter, or by 0.04 × 10²¹ V/m² where it is small.", "At Li2 the asymmetry comes out as 0.97, and 7Li's coupling and highest NQR line as 0.014 and 0.008 MHz. Only Vzz is given as a value, and it shows only that the gradient is near zero, since in a metal so small a one may be mostly the k-mesh's noise.", "Where the asymmetry is near 1, Vzz's sign and axis say little."]}, "run_times": {"this_property": ["r²SCAN single point with electric field gradients (6 atoms, 4,320 k-points): 9 s on 16 vCPUs (AMD EPYC).", "r²SCAN single point with electric field gradients (6 atoms, 2,000 k-points): 12 s on 4 vCPUs (AMD EPYC).", "r²SCAN single point (6 atoms, 972 k-points): 10 s on 4 vCPUs (AMD EPYC).", "Together these used 3.9 vCPU-minutes."]}}